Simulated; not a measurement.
{"formula": "ZnSeO3", "space_group": "Pbca", "property": "relaxed structure and ground state", "method": {"name": "revPBE", "program": "dft", "in_general": "The crystal is relaxed with density functional theory in a plane-wave PAW code, using revPBE, a GGA functional, with spin. DFT starts from a learned potential's guess (PET-MAD or PET-OMat) where that lies near the starting structure, and from the starting structure too where the guess goes far. A few collinear magnetic orders are tried wherever a moment survives, and the relaxation keeps the starting symmetry unless such an order lowers it. All this is at 0 K, for perfectly ordered crystals, without zero-point energy, spin–orbit coupling, a Hubbard U or long-range dispersion forces."}, "values": {"volume_Å3_per_atom": 17.25, "density_g_per_cm3": 3.7, "formation_energy_eV_per_atom": -0.952, "band_gap_eV": 4.01, "least_direct_gap_eV": 4.01, "magnetic_order": "none"}, "structure": {"cell": {"a": 7.509, "b": 11.614, "c": 7.911}, "sites": [["Zn", "8c", 0.0969, 0.1002, 0.0953], ["Se", "8c", 0.1441, 0.1355, 0.5189], ["O", "8c", -0.0419, 0.5917, 0.1635], ["O", "8c", 0.1499, 0.5619, 0.5103], ["O", "8c", 0.215, 0.2263, 0.9747]], "relaxed_in": "revPBE", "starting_structure": "a measured one from the Crystallography Open Database", "before_relaxation": {"space_group": "Pbca", "cell": {"a": 6.225, "b": 11.976, "c": 7.188}, "sites": [["Zn", "8c", 0.1352, 0.0957, 0.1074], ["Se", "8c", 0.1118, 0.1425, 0.5445], ["O", "8c", 0.0154, 0.5932, 0.1518], ["O", "8c", 0.1602, 0.5655, 0.5311], ["O", "8c", 0.202, 0.234, 0.9657]]}}, "measured": ["Measured at an unlisted temperature: a = 6.225 Å, b = 11.976 Å and c = 7.188 Å (Bensch and Günter, Zeitschrift für Kristallographie 174, 291, 1986; COD 9017370). The relaxed volume is 28.8% larger. In the measured cell, the relaxed fractional coordinates put the farthest atom 0.37 Å from its measured place. One Se atom's 3 nearest O in the measured crystal lie at a mean of 1.70 Å, and in the relaxed one the same atoms lie at a mean of 1.74 Å. Either the calculation or the measurement may be at fault, since published coordinates are often much less sure than the cell."], "notes_on_the_results": {"notes": ["Relaxed ZnSeO₃: space group Pbca, 40 atoms in the primitive cell, 17.25 Å³ per atom, 3.70 g/cm³", "Neighbours: Zn has 4 O at 1.95 to 2.08 Å [ZnO₄, with angles of 81 to 127°]. Se has 3 O (1 at 1.71, 1 at 1.73 and 1 at 1.77 Å) [SeO₃ trigonal pyramid]. O1 has 1 Se at 1.71 Å and 1 Zn at 1.95 Å (Se–O–Zn 136°). O2 has 1 Se at 1.77 Å and 2 Zn at 2.04 and 2.08 Å. O3 has 1 Se at 1.73 Å and 1 Zn at 1.96 Å (Se–O–Zn 117°). The shortest Zn–Zn distance is 3.13 Å.", "Formation energy: −0.952 eV per atom, from hcp Zn (space group P6_3/mmc), trigonal Se (space group P3_121) and O₂ molecules.", "Magnetism: no moments survive from a start with parallel spins.", "Band gap (revPBE): 4.01 eV, direct, at a point near k = (0.17, 0, 0.33). Here k is in the reciprocal axes of the conventional cell."]}, "run_times": {"this_calculation": ["The learned potential PET-MAD, first guess at the structure, which DFT may not use (40 atoms): 11 s on 4 vCPUs (Intel Xeon).", "revPBE single point (40 atoms, 18 k-points, spin-polarised): 60 s on 4 vCPUs (Intel Xeon).", "revPBE single point (40 atoms, 72 k-points): 17 s on 16 vCPUs (AMD EPYC).", "revPBE relaxation, 2 runs (40 atoms, 18 k-points): 12 s (2 steps) and 22 s (13 steps) on 16 vCPUs (AMD EPYC).", "revPBE single point with band energies, 3 runs (40 atoms, 18 k-points): from 14 s (bands at 41 k-points) to 16 s (bands at 37 k-points) on 16 vCPUs (AMD EPYC), summing to 44 s.", "revPBE single point with band energies (40 atoms, 18 k-points, bands at 7 k-points): 25 s on 4 vCPUs (Intel Xeon).", "Together these used 32 vCPU-minutes."]}}